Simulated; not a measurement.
{"formula": "Ca6ZnIn5", "space_group": "Cmmm", "property": "orbital make-up of the electronic states", "method": {"name": "r²SCAN, with Löwdin's projections of the states", "program": "our DFT code", "known_error": "In our tests on 61 crystals, our DFT code and VASP agreed within 0.05 eV on a centre and 1 point on a share nine times in ten, but another choice of orbitals often changes a share by 10 to 60% of itself, and typically moves a centre by 0.1 eV, or by 0.3 for an early metal's d and 0.7 for a metal's p."}, "notes": ["Our DFT code projects the states on free atoms' orbitals, made orthogonal by Löwdin's method, and our own script averages over energy, so counts and shares are approximate.", "A shell's centre is the mean energy of the middle 80% of its filled states, over all its element's atoms, and its marks are the means around their 10% and 90% points. Its count includes its share of the bonds, so a formally empty shell has one too.", "In our tests against measurement (in arXiv:1505.05245 and arXiv:2007.11150), r²SCAN put the d states of Zn and Cd 1.6 to 3.2 eV too high.", "Energies are from the Fermi level, and states are counted down to −17 eV. A shell may have gaps between its marks, so its centre is a mean and needn't be a level. Weight in a distant band can pull a mark far out, and the centre too.", "Densities of states are of both spins, and are converged to about 5%, except beside narrow peaks and in dips. Those at the Fermi level are averaged over about 0.1 eV, so beside a steep edge they take in its tail.", "The rest of the states lies in shells that aren't named, such as most elements' outer s, or in no orbital, as between the atoms. Most metals' empty p shells aren't projected on, so their neighbours' counts and shares take in part of that weight.", "The empty d shell of Ca is projected on for the shares, and not for the counts.", "The d shell of Ca is wide enough to take in part of the neighbours' states, so its weight at the Fermi level can be too high.", "These states are calculated without spin–orbit coupling, which would split In 5p."], "structure": {"cell": {"a": 5.373, "b": 16.125, "c": 7.678}, "sites": [["Ca", "4k", 0, 0, 0.2427], ["Ca", "8n", 0, 0.3367, 0.2465], ["Zn", "2b", 0.5, 0, 0], ["In", "2c", 0.5, 0, 0.5], ["In", "4i", 0, 0.1683, 0], ["In", "4j", 0, 0.1681, 0.5]], "relaxed_in": "r²SCAN", "starting_structure": "a calculated one from the Alexandria database"}, "values": {"filled_shells": {"Zn 3d": {"electrons_per_atom": 10.0, "centre_eV": -7.18, "lower_mark_eV": -7.2, "upper_mark_eV": -7.1}, "In 5s": {"electrons_per_atom": 1.6, "centre_eV": -5.27, "lower_mark_eV": -6.7, "upper_mark_eV": -2.4}, "In 5p": {"electrons_per_atom": 2.9, "centre_eV": -1.52, "lower_mark_eV": -4.2, "upper_mark_eV": -0.4}}, "states_at_the_fermi_level_per_eV_per_atom": 0.43, "mean_states_per_eV_per_atom_in_ranges_from_the_fermi_level": {"−1.5 to 0 eV": 0.62, "−0.3 to 0 eV": 0.49, "0 to 0.3 eV": 0.42, "0 to 1.5 eV": 0.46}, "shares_at_the_fermi_level_percent": {"In 5p": 47, "Ca 3d": 39, "In 5s": 4, "the rest": 10}, "states_at_the_fermi_level_per_eV_per_atom_of_its_element": {"Ca 3d": 0.34, "Zn 3d": 0.005, "In 5s": 0.038, "In 5p": 0.49}}, "ground_state": {"method": "r²SCAN", "program": "our DFT code", "energy_above_hull_meV_per_atom": 15, "magnetic_order": "none"}, "notes_on_the_results": {"notes": ["Within 1.5 eV of the Fermi level the density of states, per eV and atom and averaged over about 0.1 eV, is highest (0.93) at −1.25 eV. It stays above half of that from −1.73 to −0.63 eV, which reaches beyond those 1.5 eV. Within 1.5 eV of the Fermi level it is lowest (0.38) at +0.60 eV."]}, "run_times": {"this_property": ["Our DFT code, r²SCAN single point with density of states, 2 runs (12 atoms, 245 k-points, 1,521-point k-mesh for the density of states): 50 to 52 s each on 16 vCPUs (AMD EPYC).", "Of these, the runs added for the analysis of the shells (methods run: r²SCAN) used 14 vCPU-minutes.", "Of these, the runs added for the analysis of the Fermi level (methods run: r²SCAN) used 13 vCPU-minutes.", "A calculation may also rest on runs that weren't added for it."]}}